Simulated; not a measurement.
{"reaction": "[TeO(OH)₂(H₂O)₂] + H₃PO₄ ⇌ [Te(H₂PO₄)(OH)₃(H₂O)] + H₂O", "what": "Exchange of hydroxide, oxide or water for H₃PO₄, to give Te(IV) with 1 × phosphate, at a net charge of 0", "ligand": {"name": "phosphate", "as_a_neutral_molecule": "H₃PO₄", "SMILES_without_its_movable_protons,_and_with_its_donors_numbered": "[O-:1]P([O-:2])([O-:3])=[O:4]"}, "about": "An equilibrium in water at 25 °C and infinite dilution, of the sort that decides what wet etches, cleans and polishes dissolve and keep in solution. A complex here has one central atom, and is given in its lowest form found, with whatever number of bound waters that has. Ions and ligands are crossed to fill series, so many of these species would really precipitate, polymerise or react further, or form too slowly to be seen, and none of that is considered.", "series": ["Exchange of hydroxide, oxide or water for H₃PO₄, to give M(IV) with 1 × phosphate, at a net charge of 0", "Exchange of hydroxide, oxide or water for L, with a charge of 0, to give Te(IV) with 1 × L, at a net charge of 0", "Exchange of hydroxide, oxide or water for H₃PO₄, to give Te(IV) with n × phosphate, at a net charge of 0", "Exchange of hydroxide, oxide or water for H₃PO₄, to give Te(IV) with 1 × phosphate, at a net charge of q"], "method": {"solvent": "There are two models of the water, both inside a continuum. The fuller one gives each solute 12 explicit outer waters, beyond any that are bound to its centre. The other has no outer waters. The continuum has no hydrogen bonds, and hydrates small or highly charged ions too weakly, so without outer waters a reaction that neutralises charge is often too favourable by many powers of ten.", "structures": "The learned potential OrbMol-v2, with a cheap continuum and corrections from DFT, searched the number of bound waters, the donors, the protons' places, the shape and the conformation. The lowest forms were then relaxed in B3LYP-D4 by PySCF, in C-PCM water with SMD's radii, with def2-SVP on H to F, def2-TZVP on heavier atoms (less the main groups' f functions), and diffuse functions on N, chalcogens and halogens. They were ranked by their free energy in ωB97M-V, the main method, less 8 kJ/mol for each bound water, which is our estimate of its gain from outer waters. The lowest was given outer waters, as were any close second and any likely form with one or two more bound waters, which may last only among outer ones. The lowest of those was then taken, by that method and the potential's vibrations, or by DFT's own where those were in doubt. It's used in every method. The model with no outer waters uses the form from which that cluster was begun, which needn't be its own lowest. Except under its clusters, a species is described below as it is with no outer waters.", "outer_waters": "The learned potential searched about 250 arrangements of the outer waters on that form, and B3LYP-D4 relaxed the whole of the likeliest cluster in which the solute keeps its protons and ligands. Its vibrations are from one-sided differences of DFT's forces, less the potential's estimate of their anharmonic error. A solute X has the chemical potential of X(H₂O)₁₂, less that of (H₂O)₁₂ at a twelfth of the liquid's concentration. One minimum so stands for the liquid's many arrangements. Bound waters may come off as it relaxes, which leaves more than 12 outer ones, and those further ones are subtracted at water's own chemical potential. The solute's conformation isn't searched again among the waters, so it may keep an inner hydrogen bond that they would really open. A free ligand, or an ion with only water's ligands, usually has the mean of two or three independent searches. Any CCSD(T) value with outer waters is ωB97M-V's, plus what CCSD(T) changes in the reaction without them, in which each proton is for this counted as H₃O⁺ less H₂O. There is none if a species has another form among the waters.", "free_energies": "All methods share the terms for nuclear motion: a rigid rotor with B3LYP-D4's unscaled harmonic vibrations, from differences of its forces, with Grimme's free-rotor entropy for modes under about 100 cm⁻¹. Small imaginary wavenumbers, which waters' nearly free turns often give, count as real. The terms include the spin's multiplicity and the symmetry number, which for a complex and its clusters is that of its donors on the nearest ideal polyhedron, halved if it's chiral and its ligand isn't. A linear complex has the whole molecule's, if that is larger. Other forms, conformers and orbital degeneracy aren't counted. Solutes are at 1 mol/L, and water is the pure liquid.", "energies": "Final energies are single points by PySCF, in the def2-TZVPD basis with density fitting, in SMD's continuum of water at 25 °C, with SMD18's radii for Br and I and at least 2 Å for each metal. Elements past Kr have def2's scalar-relativistic core potentials, and there is no other relativity, no spin–orbit coupling and no counterpoise correction. The second continuum is C-PCM, with 1.2 times the van der Waals radii (1.32 Å for H, and at least 2.4 Å for metals) and no surface tensions. The values in a vacuum are on the same structures. There most ions with two or more negative charges don't bind their last electrons, which only the basis holds in. CCSD(T) is a composite estimate of its basis limit in a vacuum, with ωB97M-V's solvation energy added: Hartree–Fock in quadruple zeta, MP2's correlation extrapolated from triple and quadruple zeta (both by PySCF), and Psi4's DLPNO-CCSD(T) less its local MP2 in triple zeta, with its normal cut-offs, but for a tight one on pairs and looser ones on triples. The bases are jun-cc-pV(n+d)Z for H, B to F and Al to Cl, cc-pwCVnZ for the d block, and aug-cc-pwCVnZ less its highest diffuse shell for the heavier p block, with core potentials from Cu on. The d block's outer cores and the heavier p block's d shells are correlated, and other cores are frozen. On 14 small reactions of ours, the local approximation was 0.014 eV (0.6% of their mean size) from canonical CCSD(T) on average, and at most 0.04 eV (3%), and bound every complex a little too weakly.", "water": "With outer waters, a water molecule's chemical potential is the step from (H₂O)₁₂ to (H₂O)₁₃, by the means of about 16 searches of each. Without them, it's that of one molecule in the continuum, at 55.34 mol/L.", "properties": "Charges, spins and Wiberg's bond orders are of ωB97M-V's orbitals in SMD, in intrinsic atomic orbitals that are built on the free atoms' Hartree–Fock orbitals. The frontier levels are that calculation's too, where the lowest empty one is often a diffuse state, and the dipole is about the centre of mass.", "tests": "Of 464 species that were searched again with twice the starts, 13 came out over 14 kJ/mol lower with outer waters, which is 2.5 powers of ten in a constant, and 13 as much higher. The largest fall was 25 kJ/mol. Of 925 searches of outer waters on ions that had several, 1 ended over 25 kJ/mol above their middle one, or the lower of two. Such a stray is left out, but wouldn't be noticed in a complex with a ligand, which nearly always has only one. In 189 reactions with no outer waters, ωB97M-V/def2-QZVPPD was 2.9 kJ/mol from the main method on average (4.2% of their free energies' mean size). In 189 reactions with no outer waters, ωB97M-V by Psi4 was 0.9 kJ/mol from the main method on average (1.3% of their free energies' mean size).", "runs": "The runs below include those on rival forms, whose warnings needn't apply to the forms that are used."}, "results": [{"model": "with 12 outer waters", "equation": "[TeO(OH)₂(H₂O)₂] + H₃PO₄ ⇌ [Te(H₂PO₄)(OH)₃(H₂O)] + H₂O", "known_error": "We found too few measured constants of this sort to check it. As a rough guide, this is the check of our binding constants. Against 553 binding constants that were measured, or follow from measured constants, ωB97M-V's values with 12 outer waters were 2.5 powers of ten off on average (50% of their mean size), with a mean error of +1.8.", "scatter": "Independent searches of one solute's outer waters scatter by about 6 kJ/mol, which here is a standard deviation of about 1.4 in the value.", "log₁₀ K of exchange": {"ωB97M-V": 0.2, "PBE0-D3(BJ)": -1.1, "r²SCAN-D4": -1.7}, "agreement": "The 3 methods differ in sign, and span 1.9. They share the structures and the model of the water, whose errors aren't in that spread."}, {"model": "with no outer waters", "equation": "[TeO(OH)₂(H₂O)] + H₃PO₄ ⇌ [Te(H₂PO₄)(OH)₃] + H₂O", "known_error": "We found too few measured constants of this sort to check it. As a rough guide, this is the check of our binding constants. Against 553 binding constants that were measured, or follow from measured constants, ωB97M-V's values with no outer waters were 9.3 powers of ten off on average (185% of their mean size), with a mean error of +9.3.", "log₁₀ K of exchange": {"ωB97M-V": 4.1, "PBE0-D3(BJ)": 4.3, "r²SCAN-D4": 4.0, "LC-ωPBE-D3(BJ)": 4.6, "CCSD(T)": 2.8}, "agreement": "The 5 methods agree in sign, and span 1.8, or 44% of ωB97M-V's value. They share the structures and the model of the water, whose errors aren't in that spread.", "in_another_continuum": {"ωB97M-V in C-PCM": 2.5}}], "free_energy's_parts_kJ_per_mol": {"ωB97M-V energy in a vacuum": -18.6, "ωB97M-V SMD solvation": -43.4, "B3LYP-D4 nuclear motion, with spin and symmetry": 38.5, "total with no outer waters": -23.4, "ωB97M-V change to the model with outer waters": 22.3, "total with 12 outer waters": -1.1}, "species": [{"species": "[TeO(OH)₂(H₂O)]", "spin": "singlet", "coordination_number": 4, "shape": "seesaw", "opposite_each_other": ["H₂O and OH"], "bonds_to_the_centre": [{"donor": "O", "B3LYP-D4_lengths_Å": [1.839], "ωB97M-V_bond_orders": [1.16]}, {"donor": "OH", "B3LYP-D4_lengths_Å": [1.991, 2.003], "ωB97M-V_bond_orders": [0.7, 0.67]}, {"donor": "H₂O", "B3LYP-D4_lengths_Å": [2.674], "ωB97M-V_bond_orders": [0.1]}], "ωB97M-V_charges_e": {"Te": 2.05, "OH, on average": -0.5, "O": -1.12, "H₂O": 0.07}, "most_positive_proton": {"on": "O", "ωB97M-V_charge_e": 0.423, "B3LYP-D4_bond_length_Å": 0.972}, "ωB97M-V_levels_eV": {"highest filled": -10.32, "lowest empty": 0.553}, "ωB97M-V_dipole_D": 5.35, "ωB97M-V_SMD_solvation_energy_kJ_per_mol": -122.1, "CCSD_T1_diagnostic": 0.0185, "B3LYP-D4_zero_point_energy_kJ_per_mol": 134.7, "symmetry_number": 0.5, "searched": {"relaxations by the learned potential": 264, "constitutions ranked by DFT": 13, "forms that DFT began to relax": 9}, "other_forms": [{"form": "[TeO(OH)₂]", "spin": "singlet", "shape": "trigonal pyramidal", "donors": {"OH": 2, "O": 1}, "free_energy_above_it_with_no_outer_waters_kJ_per_mol": {"ωB97M-V": -7.1, "PBE0-D3(BJ)": -7.2, "r²SCAN-D4": -5.8, "LC-ωPBE-D3(BJ)": -8.9}}, {"form": "[Te(OH)₄]", "spin": "singlet", "shape": "seesaw", "donors": {"OH": 4}, "free_energy_above_it_with_no_outer_waters_kJ_per_mol": {"ωB97M-V": 0.7, "PBE0-D3(BJ)": 0.6, "r²SCAN-D4": -2.0, "LC-ωPBE-D3(BJ)": 0.2}}], "forms_compared_with_outer_waters": {"about": "Each is from its own search, and as DFT left it. Their free energies are by ωB97M-V and the learned potential's vibrations, and are unsure by about 10 kJ/mol. ", "forms": [{"form": "[TeO(OH)₂(H₂O)₂]", "spin": "singlet", "shape": "square pyramidal", "free_energy_kJ_per_mol": 0}, {"form": "[Te(OH)₄(H₂O)]", "spin": "singlet", "shape": "square pyramidal", "donors": {"OH": 4, "H₂O": 1}, "free_energy_kJ_per_mol": 9}]}, "its_clusters_with_outer_waters": [{"its_form_in_this_cluster": {"form": "[TeO(OH)₂(H₂O)₂]", "spin": "singlet", "shape": "square pyramidal", "donors": {"OH": 2, "O": 1, "H₂O": 2}}, "hydrogen_bonds_given_to_the_outer_waters": 6, "hydrogen_bonds_taken_from_them": 5, "ωB97M-V_charge_on_them_e": -0.01, "B3LYP-D4_bonds_to_the_centre_Å": {"O": [1.881], "OH": [1.969, 2.017], "H₂O": [2.571, 2.774]}, "ωB97M-V_chemical_potential_less_that_with_no_outer_waters_kJ_per_mol": 10.4}, {"hydrogen_bonds_given_to_the_outer_waters": 4, "hydrogen_bonds_taken_from_them": 4, "ωB97M-V_charge_on_them_e": 0.01, "B3LYP-D4_bonds_to_the_centre_Å": {"O": [1.868], "OH": [1.957, 2.001], "H₂O": [2.515]}, "ωB97M-V_chemical_potential_less_that_with_no_outer_waters_kJ_per_mol": -7.3}]}, {"species": "H₃PO₄", "spin": "singlet", "the_ligands'_movable_protons_are_on": {"phosphoryl O": 3}, "most_positive_proton": {"on": "O", "ωB97M-V_charge_e": 0.447, "B3LYP-D4_bond_length_Å": 0.974}, "ωB97M-V_most_negative_donor's_charge_e": -1.07, "ωB97M-V_levels_eV": {"highest filled": -11.411, "lowest empty": 0.732}, "ωB97M-V_dipole_D": 5.22, "ωB97M-V_SMD_solvation_energy_kJ_per_mol": -77.8, "CCSD_T1_diagnostic": 0.0125, "B3LYP-D4_zero_point_energy_kJ_per_mol": 125.3, "symmetry_number": 1, "searched": {"relaxations by the learned potential": 176, "constitutions ranked by DFT": 1, "forms that DFT began to relax": 5}, "its_clusters_with_outer_waters": [{"hydrogen_bonds_given_to_the_outer_waters": 3, "hydrogen_bonds_taken_from_them": 3, "ωB97M-V_charge_on_them_e": 0.23, "ωB97M-V_chemical_potential_less_that_with_no_outer_waters_kJ_per_mol": -22.8}, {"hydrogen_bonds_given_to_the_outer_waters": 3, "hydrogen_bonds_taken_from_them": 5, "ωB97M-V_charge_on_them_e": 0.2, "ωB97M-V_chemical_potential_less_that_with_no_outer_waters_kJ_per_mol": -31.6}, {"hydrogen_bonds_given_to_the_outer_waters": 3, "hydrogen_bonds_taken_from_them": 4, "ωB97M-V_charge_on_them_e": 0.23, "ωB97M-V_chemical_potential_less_that_with_no_outer_waters_kJ_per_mol": -32.0}]}, {"species": "[Te(H₂PO₄)(OH)₃]", "spin": "singlet", "coordination_number": 4, "shape": "seesaw", "opposite_each_other": ["OH and phosphoryl O of H₂PO₄"], "bonds_to_the_centre": [{"donor": "phosphoryl O of H₂PO₄", "B3LYP-D4_lengths_Å": [2.201], "ωB97M-V_bond_orders": [0.37]}, {"donor": "OH", "B3LYP-D4_lengths_Å": [1.97, 1.971, 1.999], "ωB97M-V_bond_orders": [0.74, 0.74, 0.7]}], "ωB97M-V_charges_e": {"Te": 2.16, "H₂PO₄": -0.85, "OH, on average": -0.44}, "the_ligands'_movable_protons_are_on": {"phosphoryl O": 2}, "most_positive_proton": {"on": "O", "ωB97M-V_charge_e": 0.426, "B3LYP-D4_bond_length_Å": 0.976}, "ωB97M-V_levels_eV": {"highest filled": -10.899, "lowest empty": 0.134}, "ωB97M-V_dipole_D": 18.43, "ωB97M-V_SMD_solvation_energy_kJ_per_mol": -212.5, "CCSD_T1_diagnostic": 0.0156, "B3LYP-D4_zero_point_energy_kJ_per_mol": 209.4, "symmetry_number": 1, "searched": {"relaxations by the learned potential": 220, "constitutions ranked by DFT": 32, "forms that DFT began to relax": 9}, "other_forms": [{"form": "[Te(H₂PO₄)(OH)₃(H₂O)]", "spin": "singlet", "shape": "square pyramidal", "donors": {"phosphoryl O of H₂PO₄": 1, "OH": 3, "H₂O": 1}, "the_ligands'_movable_protons_are_on": {"phosphoryl O": 2}, "free_energy_above_it_with_no_outer_waters_kJ_per_mol": {"ωB97M-V": 9.5, "PBE0-D3(BJ)": 8.1, "r²SCAN-D4": 6.1, "LC-ωPBE-D3(BJ)": 12.1}}, {"form": "[Te(H₂PO₄)(OH)₃(H₂O)₂]", "spin": "singlet", "shape": "octahedral", "donors": {"phosphoryl O of H₂PO₄": 1, "OH": 3, "H₂O": 2}, "the_ligands'_movable_protons_are_on": {"phosphoryl O": 2}, "free_energy_above_it_with_no_outer_waters_kJ_per_mol": {"ωB97M-V": 18.2, "PBE0-D3(BJ)": 17.3, "r²SCAN-D4": 13.2, "LC-ωPBE-D3(BJ)": 23.6}}], "B3LYP-D4_harmonic_wavenumbers_cm⁻¹": "55 119 128 158 179 182 231 269 277 304 328 347 365 373 469 485 510 523 561 575 588 597 840 881 920 954 1068 1098 1155 1164 1259 3434 3456 3714 3717 3722", "B3LYP-D4_atoms_Å": "Te 0.000 0.000 0.000; O 0.000 1.076 1.920; P -0.065 2.583 2.260; O -1.411 3.141 1.608; O -0.016 2.953 3.690; O 1.136 3.278 1.473; O 1.468 1.269 -0.349; O -1.505 1.225 -0.340; O 0.003 -0.611 -1.903; H -1.639 2.646 0.785; H -0.010 0.110 -2.560; H -1.750 1.240 -1.284; H 1.708 1.294 -1.295; H 1.402 2.752 0.680", "forms_compared_with_outer_waters": {"about": "Each is from its own search, and as DFT left it. Their free energies are by ωB97M-V and the learned potential's vibrations, and are unsure by about 10 kJ/mol. ", "forms": [{"form": "[Te(H₂PO₄)(OH)₃(H₂O)]", "spin": "singlet", "shape": "square pyramidal", "donors": {"phosphoryl O of H₂PO₄": 1, "OH": 3, "H₂O": 1}, "the_ligands'_movable_protons_are_on": {"phosphoryl O": 2}, "free_energy_kJ_per_mol": 0}, {"form": "[Te(H₂PO₄)(OH)₃(H₂O)₂]", "spin": "singlet", "shape": "octahedral", "donors": {"phosphoryl O of H₂PO₄": 1, "OH": 3, "H₂O": 2}, "the_ligands'_movable_protons_are_on": {"phosphoryl O": 2}, "free_energy_kJ_per_mol": 1}]}, "its_clusters_with_outer_waters": [{"its_form_in_this_cluster": {"form": "[Te(H₂PO₄)(OH)₃(H₂O)]", "spin": "singlet", "shape": "square pyramidal", "donors": {"phosphoryl O of H₂PO₄": 1, "OH": 3, "H₂O": 1}, "the_ligands'_movable_protons_are_on": {"phosphoryl O": 2}}, "hydrogen_bonds_given_to_the_outer_waters": 5, "hydrogen_bonds_taken_from_them": 5, "ωB97M-V_charge_on_them_e": 0.17, "B3LYP-D4_bonds_to_the_centre_Å": {"phosphoryl O of H₂PO₄": [2.25], "OH": [1.96, 1.971, 2.039], "H₂O": [2.613]}, "ωB97M-V_chemical_potential_less_that_with_no_outer_waters_kJ_per_mol": -13.9}], "the_first_cluster's_B3LYP-D4_atoms_Å": "Te 0.000 0.000 0.000; O -0.170 0.610 2.159; P -1.078 1.533 2.982; O -2.106 2.213 1.968; O -1.810 0.841 4.092; O -0.226 2.722 3.559; O 0.812 1.760 -0.358; O -1.850 0.645 -0.049; O -0.146 -0.464 -1.980; H -2.169 1.652 1.130; H -0.476 0.281 -2.514; H -2.153 1.003 -0.952; H 0.293 2.315 -1.012; H 0.459 3.075 2.878; O -2.893 -1.453 2.826; H -2.556 -0.665 3.310; H -3.805 -1.225 2.591; O -0.650 3.281 -1.977; H -1.370 2.701 -2.322; H -0.255 3.727 -2.741; O -2.052 4.405 0.163; H -1.945 3.746 0.879; H -1.474 4.086 -0.567; O -1.092 6.771 1.119; H -1.369 7.483 0.523; H -1.494 5.946 0.745; O 1.493 3.417 1.785; H 1.485 4.356 1.471; H 1.262 2.858 1.008; O -4.401 3.453 -0.986; H -3.632 3.893 -0.550; H -4.820 4.144 -1.521; O 1.533 6.040 1.025; H 0.599 6.372 1.016; H 1.848 6.150 0.116; O -1.335 -2.149 0.651; H -1.954 -1.891 1.380; H -1.878 -2.313 -0.150; O -3.924 -0.537 -3.388; H -3.787 -0.654 -4.341; H -3.364 -1.230 -2.960; O -2.788 1.649 -2.252; H -3.493 2.253 -1.908; H -3.232 0.914 -2.747; O -2.237 -2.251 -2.036; H -2.028 -3.083 -2.488; H -1.428 -1.689 -2.124; O -0.444 -0.925 5.709; H -0.910 -0.271 5.137; H 0.195 -0.397 6.210"}], "run_times": ["a search by a learned potential (OrbMol-v2, with a cheap continuum), with single points by B3LYP-D4 in C-PCM water in PySCF, 3 runs (3 to 9 atoms): 18 to 69 s each on 8 vCPUs (AMD EPYC).", "relaxation of the likeliest forms by B3LYP-D4 in C-PCM water, in PySCF, 3 runs (3 to 9 atoms): 17 to 169 s each on 4 vCPUs (AMD EPYC).", "a search by a learned potential (OrbMol-v2, with a cheap continuum), with single points and forces by B3LYP-D4 in C-PCM water in PySCF (15 atoms): 147 s on 8 vCPUs (AMD EPYC).", "relaxation of the likeliest forms by B3LYP-D4 in C-PCM water, in PySCF, 2 runs (15 to 20 atoms): 243 to 674 s each on 8 vCPUs (AMD EPYC).", "vibrations by B3LYP-D4 in C-PCM water, in PySCF, 5 runs (3 to 9 atoms): 5 to 200 s each on 4 vCPUs (AMD EPYC, Intel Xeon).", "def2-TZVPD single points in PySCF, in four functionals in SMD water, and in ωB97M-V also in C-PCM and a vacuum, 16 runs (3 to 20 atoms): 11 to 891 s each on 4 vCPUs (AMD EPYC, Intel Xeon).", "a search for forms with more bound waters by a learned potential (OrbMol-v2, with a cheap continuum), with single points by B3LYP-D4 in C-PCM water in PySCF (15 atoms): 74 s on 8 vCPUs (AMD EPYC).", "a search of outer waters by a learned potential (OrbMol-v2, with a cheap continuum), 11 runs (44 to 56 atoms): 521 to 1,128 s each on 32 vCPUs (AMD EPYC, Intel Xeon).", "relaxation with outer waters by B3LYP-D4 in C-PCM water, in PySCF, 11 runs (44 to 56 atoms): 324 to 1,858 s each on 16 vCPUs (AMD EPYC, Intel Xeon).", "def2-TZVPD single points in PySCF, in three functionals in SMD water, 10 runs (44 to 50 atoms): 518 to 1,058 s each on 16 vCPUs (AMD EPYC, Intel Xeon).", "vibrations with outer waters by B3LYP-D4 in C-PCM water, in PySCF, 9 runs (44 to 50 atoms): 1,171 to 2,369 s each on 32 vCPUs (AMD EPYC, Intel Xeon).", "a search by a learned potential (OrbMol-v2, with a cheap continuum), with single points and forces by B3LYP-D4 in C-PCM water in PySCF (20 atoms): 507 s on 16 vCPUs (AMD EPYC).", "vibrations by B3LYP-D4 in C-PCM water, in PySCF, 3 runs (14 to 20 atoms): 173 to 447 s each on 16 vCPUs (AMD EPYC, Intel Xeon).", "def2-TZVPD single points in PySCF, in three functionals in SMD water (56 atoms): 700 s on 32 vCPUs (AMD EPYC)."]}